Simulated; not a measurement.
{"formula": "TiMo2NiP4", "space_group": "P-3m1", "property": "orbital make-up of the electronic states", "method": {"name": "r²SCAN, with Löwdin's projections of the states", "program": "our DFT code", "known_error": "In our tests on 61 crystals, our DFT code and VASP agreed within 0.05 eV on a centre and 1 point on a share nine times in ten, but another choice of orbitals often changes a share by 10 to 60% of itself, and typically moves a centre by 0.1 eV, or by 0.3 for an early metal's d and 0.7 for a metal's p."}, "notes": ["Our DFT code projects the states on free atoms' orbitals, made orthogonal by Löwdin's method, and our own script averages over energy, so counts and shares are approximate.", "A shell's centre is the mean energy of the middle 80% of its filled states, over all its element's atoms, and its marks are the means around their 10% and 90% points. Its count includes its share of the bonds, so a formally empty shell has one too.", "Energies are from the Fermi level, and states are counted down to −12 eV, or −17 for Ti 3d, Mo 4d and P 3p. A shell may have gaps between its marks, so its centre is a mean and needn't be a level. Weight in a distant band can pull a mark far out, and the centre too.", "Densities of states are of both spins, and are converged to about 5%, except beside narrow peaks and in dips. Those at the Fermi level are averaged over about 0.1 eV, so beside a steep edge they take in its tail.", "The rest of the states lies in shells that aren't named, such as most elements' outer s, or in no orbital, as between the atoms. Most metals' empty p shells aren't projected on, so their neighbours' counts and shares take in part of that weight."], "structure": {"cell": {"a": 3.293, "c": 12.023}, "sites": [["Ti", "1a", 0, 0, 0], ["Mo", "2c", 0, 0, 0.2668], ["Ni", "1b", 0, 0, 0.5], ["P", "2d", "1/3", "2/3", 0.1346], ["P", "2d", "1/3", "2/3", 0.3943]], "relaxed_in": "r²SCAN", "starting_structure": "a calculated one from the Open Quantum Materials Database"}, "values": {"filled_shells": {"Ti 3d": {"electrons_per_atom": 3.1, "centre_eV": -2.26, "lower_mark_eV": -6.7, "upper_mark_eV": -0.2}, "Mo 4d": {"electrons_per_atom": 5.4, "centre_eV": -3.4, "lower_mark_eV": -7.9, "upper_mark_eV": -1.0}, "Ni 3d": {"electrons_per_atom": 8.8, "centre_eV": -2.98, "lower_mark_eV": -5.2, "upper_mark_eV": -1.3}, "P 3p": {"electrons_per_atom": 3.6, "centre_eV": -4.51, "lower_mark_eV": -6.9, "upper_mark_eV": -1.9}}, "states_at_the_fermi_level_per_eV_per_atom": 0.4, "mean_states_per_eV_per_atom_in_ranges_from_the_fermi_level": {"−1.5 to 0 eV": 0.44, "−0.3 to 0 eV": 0.54, "0 to 0.3 eV": 0.35, "0 to 1.5 eV": 0.47}, "shares_at_the_fermi_level_percent": {"Ti 3d": 40, "Mo 4d": 31, "P 3p": 14, "Ni 3d": 8, "the rest": 7}, "states_at_the_fermi_level_per_eV_per_atom_of_its_element": {"Ti 3d": 1.3, "Mo 4d": 0.5, "Ni 3d": 0.27, "P 3p": 0.11}}, "ground_state": {"method": "r²SCAN", "program": "our DFT code", "energy_above_hull_meV_per_atom": 21, "magnetic_order": "none"}, "notes_on_the_results": {"notes": ["Within 1.5 eV of the Fermi level the density of states, per eV and atom and averaged over about 0.1 eV, is highest (0.75) at −0.80 eV. It stays above half of that from −0.93 to +0.03 eV. Within 1.5 eV of the Fermi level it is lowest (0.035) at −1.10 eV."]}, "run_times": {"this_property": ["Our DFT code, r²SCAN single point with density of states (8 atoms, 432 k-points, 3,174-point k-mesh for the density of states): 13 s on 16 vCPUs (AMD EPYC)."]}}